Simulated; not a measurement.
{"formula": "Ti3PdN", "space_group": "Cmcm", "property": "plasma frequency and Fermi velocity", "method": {"name": "r²SCAN", "program": "The DFT code and BoltzTraP2 26.3.1", "known_error": "In our tests on 28 metals, its plasma frequencies missed the measured ones by 13% in the median and were mostly too high, most of all in the magnets Fe and FeSn, at 1.7 and 2.6 times the measured."}, "notes": ["BoltzTraP2 interpolated the bands from 684 irreducible k-points. The sums over the Fermi surface are at 300 K, without spin–orbit coupling. The plasma frequency is Drude's, unscreened. All electrons are taken to have one mean free path λ, which isn't calculated. Correlations that make electrons heavier are left out."], "structure": {"cell": {"a": 3.041, "b": 10.876, "c": 8.265}, "sites": [["Ti", "4c", 0, 0.0454, 0.25], ["Ti", "8f", 0, 0.3767, 0.0514], ["Pd", "4c", 0, 0.7476, 0.25], ["N", "4a", 0, 0, 0]], "relaxed_in": "r²SCAN", "starting_structure": "a calculated one from the Alexandria database"}, "values": {"plasma_frequency_eV": 2.98, "rms_fermi_velocity_1e5_m_per_s": 2.58, "resistivity_times_mean_free_path_1e-16_ohm_m2": 15.4, "lowest_plasma_frequency_eV": 2.59, "highest_plasma_frequency_eV": 3.43, "resistivity_times_mean_free_path_along_best_axis_1e-16_ohm_m2": 13.1, "resistivity_times_mean_free_path_along_worst_axis_1e-16_ohm_m2": 17.8}, "ground_state": {"method": "r²SCAN", "program": "dft", "energy_above_hull_meV_per_atom": 17, "magnetic_order": "none"}, "notes_on_the_results": {"notes": ["The plasma frequency is 3.43 eV along a, 2.85 along c and 2.59 along b, with a root mean square of 2.98. On their own k-mesh, these sums have 0.70 states per eV and atom at the Fermi level.", "The resistivity times λ is 13.1 × 10⁻¹⁶ Ω m² along a, 16.3 along c and 17.8 along b, with a harmonic mean of 15.4.", "The remaining notes are on the crystal's structure and ground state.", "The crystal lies 17 meV per atom above another structure of this formula, one from Alexandria in space group Imma."]}, "run_times": {"this_property": ["r²SCAN single point with band energies, 5 runs (10 atoms, 432 k-points): from 8 s (bands at 120 k-points) to 21 s (bands at 684 k-points) on 16 vCPUs, summing to 63 s.", "BoltzTraP2, band interpolation and Boltzmann transport, 3 runs (10 atoms, 6 bands): from 3 s (120 irreducible k-points) to 4 s (684 irreducible k-points) on 4 vCPUs (Intel Xeon), summing to 10 s.", "Together these used 17 vCPU-minutes."]}}